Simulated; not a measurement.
{"formula": "CaZrO3", "space_group": "Pm-3m", "property": "relaxed structure and ground state", "method": {"name": "PBEsol", "program": "VASP 6.6.1", "in_general": "The crystal is relaxed with density functional theory in VASP, a plane-wave PAW code, using PBEsol, a GGA functional, with spin. DFT starts from a learned potential's guess (PET-MAD or PET-OMat) where that lies near the starting structure, and from the starting structure too where the guess goes far. A few collinear magnetic orders are tried wherever a moment survives, and the relaxation keeps the starting symmetry unless such an order lowers it. All this is at 0 K, for perfectly ordered crystals, without zero-point energy, spin–orbit coupling, a Hubbard U or long-range dispersion forces. VASP gives the energies, forces and stresses, and our own optimiser moves the atoms and the cell, with the stress corrected for the finite cutoff."}, "structure": {"cell": {"a": 4.098}, "sites": [["Ca", "1a", 0, 0, 0], ["Zr", "1b", 0.5, 0.5, 0.5], ["O", "3c", 0, 0.5, 0.5]], "relaxed_in": "PBEsol", "starting_structure": "a calculated one from the Materials Project", "before_relaxation": {"space_group": "Pm-3m", "cell": {"a": 4.137}, "sites": [["Ca", "1a", 0, 0, 0], ["Zr", "1b", 0.5, 0.5, 0.5], ["O", "3c", 0, 0.5, 0.5]]}}, "values": {"volume_Å3_per_atom": 13.77, "density_g_per_cm3": 4.33, "formation_energy_eV_per_atom": -3.193, "band_gap_eV": 3.28, "least_direct_gap_eV": 3.57, "magnetic_order": "none"}, "notes_on_the_results": {"notes": ["Relaxed CaZrO₃: space group Pm-3m, 5 atoms in the primitive cell, 13.77 Å³ per atom, 4.33 g/cm³", "Neighbours: Ca has 12 O at 2.90 Å [CaO₁₂ cuboctahedron]. Zr has 6 O at 2.05 Å [ZrO₆ octahedron]. O has 2 Zr at 2.05 Å (180° apart) and 4 Ca at 2.90 Å. The shortest Ca–Zr distance is 3.55 Å.", "Formation energy: −3.193 eV per atom, from fcc Ca (space group Fm-3m), hcp Zr (space group P6_3/mmc) and O₂ molecules.", "Magnetism: no moments survive from a start with parallel spins.", "Band gap (PBEsol): 3.28 eV, indirect, from R to Γ. The least direct gap is 3.57 eV, at Γ."], "on_the_method": {"caveats": ["At room temperature the crystal is orthorhombic, so a measurement may be of that form and not of this one."]}}, "run_times": {"this_calculation": ["The learned potential PET-MAD, first guess at the structure, which DFT may not use (5 atoms): 21 s on 4 vCPUs (AMD EPYC).", "VASP, PBEsol single point, 2 runs (5 atoms): 11 s (250 k-points) and 16 s (5×5×5 k-mesh, spin-polarised, light settings) on 16 vCPUs.", "The learned potential PET-OMat, finite-difference Hessian to precondition DFT's relaxation (5 atoms): 16 s on 4 vCPUs (AMD EPYC).", "VASP, PBEsol relaxation (5 atoms, 5×5×5 k-mesh, 3 steps): 17 s on 16 vCPUs (Intel Xeon).", "VASP, PBEsol single point with band energies (5 atoms, 128 k-points, bands at 52 k-points): 22 s on 16 vCPUs (AMD EPYC).", "Together these used 20 vCPU-minutes."]}}